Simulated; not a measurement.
{"formula": "HfZr2InB", "space_group": "P4/mmm", "property": "Bader charges", "method": {"name": "r²SCAN, with Bader's analysis of the density", "program": "our DFT code", "known_error": "In our tests on over 100 crystals, our DFT code's and VASP's mean charges of an element differed by 0.01 e in the median, and by about 0.3 e at most, in perchlorates, where our DFT code's match a calculation with all the electrons."}, "notes": ["A Bader charge is not an oxidation state: in a salt it's usually smaller, and in an alloy it also counts how the atoms share the space.", "Our own script averages the atoms' charges, and gives any maximum of the density on a bond between two like atoms of a non-metal or metalloid to those atoms.", "Electrons between the atoms, as in an electride, count as an atom's unless the density has a maximum there.", "The values leave out spin–orbit coupling."], "structure": {"cell": {"a": 4.653, "c": 4.595}, "sites": [["Hf", "1a", 0, 0, 0], ["Zr", "2e", 0, 0.5, 0.5], ["In", "1c", 0.5, 0.5, 0], ["B", "1b", 0, 0, 0.5]], "relaxed_in": "r²SCAN", "starting_structure": "a calculated one from the Alexandria database"}, "values": {"mean_charges_e": {"Hf": 1.27, "Zr": 1.35, "In": -1.55, "B": -2.42}, "mean_basin_volumes_Å3": {"Hf": 17.2, "Zr": 16.4, "In": 32.5, "B": 16.9}}, "ground_state": {"method": "r²SCAN", "program": "our DFT code", "energy_above_hull_meV_per_atom": 45, "magnetic_order": "none"}, "run_times": {"this_property": ["Our DFT code, r²SCAN single point with Bader charges (5 atoms, 864 k-points): 32 s on 4 vCPUs (Intel Xeon)."]}}